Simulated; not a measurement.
{"formula": "BaPd3Rh4O12", "space_group": "Im-3", "property": "magnetic moments under pressure", "method": {"name": "r²SCAN, from cells of slightly less and more volume with the shape and atoms relaxed, at 0 K", "program": "dft", "known_error": "In our tests of r²SCAN on three strongly magnetic metals, the net moment's fall with pressure was within 12% of the measured one in two of them, but three times too small in YFe₂, and in 29 crystals whose d ln m/d ln V was 1 or more, another meta-GGA found no magnetic order in half, and typically differed by a factor of two in the rest."}, "notes": ["The remaining notes are on the crystal's structure and ground state.", "Without a U, r²SCAN can turn an insulating oxide or halide with moments into a metal.", "r²SCAN can give a metal moments that are too large, or that the real one lacks, and can choose the wrong order."], "structure": {"cell": {"a": 7.6}, "sites": [["Ba", "2a", 0, 0, 0], ["Pd", "6b", 0, 0.5, 0.5], ["Rh", "8c", 0.25, 0.25, 0.25], ["O", "24g", 0, 0.1812, 0.3115]], "relaxed_in": "r²SCAN", "starting_structure": "a calculated one from the Alexandria database"}, "values": {"log_moment_slope_with_log_volume": 1.19, "hydrostatic_bulk_modulus_GPa": 225}, "ground_state": {"method": "r²SCAN", "program": "dft", "energy_above_hull_meV_per_atom": 60, "magnetic_order": "ferromagnetic"}, "notes_on_the_results": {"notes": ["With 2% less and more volume (steps of 0.02 in ln V), and the shape and atoms relaxed, in the same magnetic order, the pressure changes by +4.73 and −4.28 GPa, which is a bulk modulus of 225 GPa.", "The integral of the spin density's size, which is 0.11 μB per atom, changes by −2.05% when squeezed and by +2.73% when stretched, so d ln m/d ln V is 1.19. The net moment changes by −0.041 and +0.055 μB per formula unit."]}, "run_times": {"this_property": ["r²SCAN relaxation in a fixed cell, 3 runs (20 atoms, 8×8×8 k-mesh, spin-polarised): from 12 s (3 steps) to 51 s (2 steps) on 16 vCPUs, summing to 76 s."]}}